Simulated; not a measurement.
{"formula": "CaMg2Ti2O7", "space_group": "Cmc2_1", "property": "effective masses", "method": {"name": "r²SCAN without spin–orbit coupling or phonons, as the bare bands' conductivity masses, averaged over each edge's carriers at 300 K", "program": "The DFT code and BoltzTraP2 26.3.1", "known_error": "We have no test on bands as narrow as its holes', whose masses depend strongly on the functional, and whose real carriers often hop as small polarons, while in our tests the electrons' masses of 12 semiconductors were 8% off HSE06's."}, "notes": ["A carrier's mass is the harmonic mean over directions.", "The distance to the next band is the least at one k-point, among the states within 0.1 eV of the edge.", "Coordinates of k are in the reciprocal axes of the conventional cell.", "The remaining notes are on the crystal's structure and ground state.", "In a wide-gap oxide of Ti, V, Nb, Ta, Mo or W, the gap in r²SCAN is typically 0 to 15% below the measured edge of absorption, by our tests."], "values": {"electron_mass_mₑ": 1.1, "electron_masses_by_direction_mₑ": {"along c": 0.63, "along b": 0.83, "along a": 47}, "electron_density_of_states_mass_mₑ": 2.2, "effective_density_of_conduction_states_at_300_K_per_cm3": 8e+19, "conduction_bottom_at": "zone-boundary point k = (1, 0, 0)", "distance_to_the_next_conduction_band_eV": 0.01, "hole_mass_mₑ": 3.0, "hole_masses_by_direction_mₑ": {"along c": 2.5, "along a": 3.0, "along b": 3.9}, "hole_density_of_states_mass_mₑ": 4.4, "effective_density_of_valence_states_at_300_K_per_cm3": 2.3e+20, "valence_top_at": "near k = (0, 0.07, 0)", "distance_to_the_next_valence_band_eV": 0.01}, "structure": {"cell": {"a": 17.934, "b": 5.277, "c": 5.393}, "sites": [["Ca", "4a", 0, 0.2367, 0], ["Mg", "8b", 0.1943, 0.2155, 0.114], ["Ti", "8b", 0.109, 0.2531, 0.5596], ["O", "4a", 0, 0.329, 0.5679], ["O", "8b", 0.0895, 0.0548, 0.2451], ["O", "8b", 0.1279, 0.4316, 0.8657], ["O", "8b", 0.2092, 0.1479, 0.4969]], "relaxed_in": "r²SCAN", "starting_structure": "a calculated one from the Open Quantum Materials Database"}, "ground_state": {"method": "r²SCAN", "program": "dft", "energy_above_hull_meV_per_atom": 51, "magnetic_order": "none"}, "run_times": {"this_property": ["r²SCAN single point with band energies, 5 runs (24 atoms, 36 k-points): from 15 s (bands at 50 k-points) to 73 s (bands at 320 k-points) on 16 vCPUs (AMD EPYC), summing to 3.4 min.", "r²SCAN single point with band energies (24 atoms, 36 k-points, bands at 1 k-point): 12 s on 4 vCPUs (AMD EPYC).", "BoltzTraP2, band interpolation and Boltzmann transport (24 atoms, 11 bands, 479 irreducible k-points): 6 s on 4 vCPUs (Intel Xeon).", "Together these used 55 vCPU-minutes."]}}